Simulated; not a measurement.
{"formula": "Cu2MoS4", "space_group": "P-42m", "property": "Seebeck coefficient against doping and temperature", "of": {"carriers": "electrons"}, "method": {"name": "Boltzmann equation at a constant relaxation time, on HSE06's bands with spin–orbit coupling, as our own script fitted them to its levels and r²SCAN's", "program": "The DFT code and BoltzTraP2 26.3.1", "known_error": "In our only tests with gaps over 1 eV in r²SCAN, on three oxides and TiCoSb, whose gaps reach 2.2 eV, it fell short of all 14 measured coefficients, typically by a third."}, "notes": ["BoltzTraP2 interpolated the bands from 159 k-points that symmetry leaves distinct, and misses further points near the edges by about 1 meV.", "Each mass is that of one parabolic band with as many electrons and the same conductivity or Seebeck coefficient.", "The values without an axis are for grains of all orientations side by side.", "While one sign of carrier conducts, the coefficient depends on how the relaxation time changes with energy, and not on its length. The second set of values has scattering in proportion to the density of states, which in doped crystals missed measurements by more, nearly always falling short, and sometimes had the wrong sign.", "Doping only moves the Fermi level in the static crystal's bands, which is crude at 10²¹ per cm³. Phonon drag and polarons are left out, and whether the crystal can be so doped or so heated isn't calculated.", "The remaining notes are on the crystal's structure and ground state.", "r²SCAN+rVV10 puts Cu's and Ag's filled d levels too high, so such a compound's gap is typically 0.6 to 1.1 eV too narrow, and can close."], "caution": "Some of these results are doubtful; see the notes after them.", "values": {"net_doping_per_cm3": [1e+18, 1e+19, 1e+20, 1e+21], "seebeck_coefficient_microvolt_per_K": {"300 K": [-580, -383, -197, -83], "600 K": [-694, -496, -303, -137], "900 K": [-754, -556, -359, -174]}, "seebeck_coefficient_with_scattering_by_density_of_states_microvolt_per_K": {"300 K": [-520, -323, -136, -14], "600 K": [-610, -412, -218, -60], "900 K": [-672, -474, -278, -102]}, "seebeck_coefficient_by_axis_microvolt_per_K": {"a": {"300 K": [-580, -383, -198, -88], "600 K": [-697, -499, -306, -138], "900 K": [-755, -557, -360, -175]}, "c": {"300 K": [-581, -384, -197, -77], "600 K": [-691, -494, -300, -135], "900 K": [-752, -554, -358, -174]}}, "conductivity_over_relaxation_time_1e18_per_ohm_m_s": {"300 K": [0.024, 0.24, 2.3, 19], "600 K": [0.02, 0.2, 1.9, 16], "900 K": [0.016, 0.16, 1.6, 14]}, "conductivity_over_relaxation_time_by_axis_1e18_per_ohm_m_s": {"a": {"300 K": [0.019, 0.19, 1.8, 15], "600 K": [0.016, 0.16, 1.5, 13], "900 K": [0.013, 0.13, 1.2, 11]}, "c": {"300 K": [0.034, 0.34, 3.4, 26], "600 K": [0.028, 0.28, 2.7, 22], "900 K": [0.022, 0.22, 2.2, 19]}}, "undoped_seebeck_coefficient_microvolt_per_K": {"900 K": 177}, "undoped_seebeck_coefficient_with_scattering_by_density_of_states_microvolt_per_K": {"900 K": 187}, "undoped_seebeck_coefficient_by_axis_microvolt_per_K": {"a": {"900 K": 325}, "c": {"900 K": -59}}, "undoped_conductivity_over_relaxation_time_1e18_per_ohm_m_s": {"900 K": 0.00015}, "undoped_conductivity_over_relaxation_time_by_axis_1e18_per_ohm_m_s": {"a": {"900 K": 0.00014}, "c": {"900 K": 0.00017}}, "undoped_carriers_of_each_sign_per_cm3": {"900 K": 4000000000000000.0}, "fermi_level_above_the_conduction_band_bottom_eV": {"300 K": [-0.11, -0.05, 0.02, 0.14], "600 K": [-0.29, -0.17, -0.04, 0.11], "900 K": [-0.49, -0.31, -0.13, 0.07]}, "conductivity_mass_in_electron_masses": {"300 K": [1.2, 1.2, 1.2, 1.5], "600 K": [1.4, 1.4, 1.5, 1.8], "900 K": [1.8, 1.8, 1.8, 2.1]}, "seebeck_mass_in_electron_masses": {"300 K": [2.0, 2.0, 2.0, 2.9], "600 K": [2.4, 2.4, 2.4, 2.7], "900 K": [2.5, 2.5, 2.5, 2.6]}, "highest_power_factor_over_relaxation_time_1e10_W_per_m_K2_s": {"300 K": 13, "600 K": 30, "900 K": 41}, "doping_at_that_power_factor_per_cm3": {"300 K": 9e+20, "600 K": 8e+20, "900 K": 1e+21}, "seebeck_coefficient_at_that_power_factor_microvolt_per_K": {"300 K": -86, "600 K": -149, "900 K": -174}, "with_a_coefficient_of_at_least_100_microvolt_per_K": {"highest_power_factor_over_relaxation_time_1e10_W_per_m_K2_s": {"300 K": 12}, "doping_at_that_power_factor_per_cm3": {"300 K": 6e+20}, "seebeck_coefficient_at_that_power_factor_microvolt_per_K": {"300 K": -100}}, "gap_of_these_bands_eV": 1.82}, "structure": {"cell": {"a": 5.36, "c": 5.166}, "sites": [["Cu", "2e", 0.5, 0, 0], ["Mo", "1a", 0, 0, 0], ["S", "4n", 0.2404, 0.2404, 0.2494]], "relaxed_in": "r²SCAN+rVV10", "starting_structure": "a calculated one from the Alexandria database"}, "ground_state": {"method": "r²SCAN+rVV10", "program": "dft", "energy_above_hull_meV_per_atom": 75, "magnetic_order": "none"}, "notes_on_the_results": {"notes": ["The bands are r²SCAN's, corrected by a fit to HSE06's own levels at 50 k-points. Near the edges the fit misses a point that is left out of it by about 4 meV, on average.", "The bands have a gap of 1.82 eV, against a gap of 1.16 eV in r²SCAN with spin–orbit coupling.", "Within 0.3 eV of their bottom, the conduction bands have minima at X (2 valleys), at Γ (one valley, 0.12 eV higher), at Z (one valley, in one spin–orbit branch, 0.14 eV higher) and at Γ (one valley, 0.23 eV higher). Valleys with a barrier of under 15 meV between them count as one. Where the coupling parts the spins, a valley that is named for a point may lie beside it.", "The undoped values hang on the gap, and the coefficient above all on the assumption that electrons and holes have the same relaxation time. At 900 K they hold only for a perfect crystal, since a real one's defects can outnumber so few carriers. At 900 K the coefficient can be tens of μV/K off, since the sums count no state over 18 kT from the Fermi level. At 300 and 600 K the gap is too wide for the sums to give them.", "The highest power factor is sought among the dopings of 10¹⁷ to 10²¹ per cm³ that give the coefficient the carriers' own sign, and leave the Fermi level within 0.5 eV of the gap. At 900 K it is still rising at one of those limits. At 300 K its coefficient is under 100 μV/K in size, so the carriers' own conduction of heat would leave a poor thermoelectric.", "The remaining notes are on the crystal's structure and ground state.", "Another structure of this formula, one built by analogy with a form of Cu₂WS₄, in space group I-42m, lies 7 meV per atom below the crystal."]}, "run_times": {"this_property": ["r²SCAN single point, 2 runs (7 atoms): 6 s (54 k-points) and 12 s (250 k-points) on 4 vCPUs (AMD EPYC).", "r²SCAN single point with band energies, 2 runs (7 atoms, 54 k-points): 8 s (bands at 62 k-points) and 10 s (bands at 24 k-points) on 4 vCPUs (AMD EPYC).", "r²SCAN+SOC single point with band energies, 2 runs (7 atoms, 54 k-points): 11 s (bands at 36 k-points) and 13 s (bands at 119 k-points) on 16 vCPUs.", "r²SCAN+SOC single point with band energies, 4 runs (7 atoms, 54 k-points): from 14 s (bands at 9 k-points) to 19 s (bands at 16 k-points) on 4 vCPUs (Intel Xeon), summing to 67 s.", "Gaussian-process model of a hybrid's correction to the bands, 3 runs: 1 to 3 s each on 4 vCPUs (AMD EPYC), summing to 6 s.", "HSE06+SOC single point with band energies, 2 runs (7 atoms, 36 k-points, light settings): 2.3 min (bands at 23 k-points) and 2.3 min (bands at 18 k-points) on 16 vCPUs (Intel Xeon).", "BoltzTraP2, band interpolation and Boltzmann transport (7 atoms, 14 bands, 159 irreducible k-points): 9 s on 4 vCPUs (AMD EPYC).", "BoltzTraP2, band interpolation and search for valleys (7 atoms, 14 bands, 159 irreducible k-points): 4 s on 4 vCPUs (AMD EPYC).", "Together these used 88 vCPU-minutes."]}}